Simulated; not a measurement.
{"title": "The residual resistivity of CuAl (space group C2/m) with a long-range order of 0.90", "composition, at.%": {"Al": 50.0, "Cu": 50.0}, "the perfect crystal": "CuAl (space group C2/m), C2/m (12)", "series": ["The residual resistivity of CuAl (space group C2/m) as it loses its order", "The residual resistivity of aluminides with a long-range order of about 0.9"], "method": "The Kubo–Greenwood formula, summed by our own script on the levels and velocities of plane-wave PAW DFT in VASP 6.6.1, in r²SCAN, PBEsol and LDA, all on structures that PBEsol relaxed at 400 eV on 2×2×2 k-points. Each method has one self-consistent run on each cell, on 8 other inequivalent k-points, at 400 eV, with a Gaussian smearing of 0.1 eV and the PBE PAW datasets Al and Cu. The runs have no spin, and no moments were tried. A periodic cell conducts perfectly by itself, so each one's conductivity, as a mean over directions, was summed with an added scattering rate η of 0.1 to 0.5 eV (a Lorentzian's half width), and fitted to 1/(ρ + aη) + cη. The result is the cells' mean ρ, and the extrapolation is our own. The atoms are at rest, so it leaves out phonons, as well as grain boundaries, surfaces, spin–orbit coupling and localisation beyond the cell.", "structures found by": "Three supercells of different shapes each had 100 Al and 100 Cu sites. In each, 5 random atoms of each element swapped places. The long-range order is 1 less the shares of each element's sites that hold the other, so that 0 is random. Each cell was shaken and relaxed on the learned potential PET-MAD, and PBEsol then relaxed its atoms and its cell. The disorder is frozen in, and wasn't annealed. We didn't calculate whether the crystal would hold so much, or would hold it in this form, so a real film may instead have other defects, clusters or a second phase.", "our tests": "We compared about 680 of our results with about 3 defects for each 100 sites, in PBEsol, with the dilute limit by another method and program, which they needn't match exactly. In hosts with ample carriers, about 530 defects with no spin gave a median of 0.99 times that limit, with four fifths between 0.78 and 1.22 times, and all between 0.3 and 2.5. Another 70 weak scatterers, whose limit is under 5 µΩ·cm, gave 0.8 to 2.3 times, and 34 that were run with spin 0.2 to 1.9. In semimetals and other hosts with few carriers, 46 gave 0.1 to 3.3 times. That leaves out the cases that we call unresolved and ten whose guests lay in another place, and no larger amount was compared. The functionals share these errors, so their spread is no bound on them.", "lab check": "This method narrowly passed its lab check on crystals. r²SCAN (or PBEsol, for three with moments) was off by a factor of 1.32 on average, where our limit for passing is 1.35, against the measured residual resistivities of 21 crystals with 2 to 26% of vacancies or solutes. It gave 0.6 to 1.3 times the measured value, but 3.5 times for one nitride whose perfect crystal is unstable. It put in the right order all ten pairs that differ only in amount, and whose measured values differ by over 20%. None had interstitials or exchanged atoms, and none was of NiAl, TiN, Ru, Mo, Rh or Ir.", "doubts": ["The perfect crystal should give zero, but gives 1.0 µΩ·cm in r²SCAN, 1.1 µΩ·cm in PBEsol and 1.1 µΩ·cm in LDA, as the fit can take low transitions between a crystal's own bands for scattering. This value may be too high by about as much.", "Some of these results are doubtful; see the notes after them."], "results": {"r²SCAN": {"the same for the perfect crystal, which should give zero, µΩ·cm": 1.0, "states at the Fermi level, per eV and atom": 0.2, "the perfect crystal's states there": 0.17, "energy over the perfect crystal, eV per atom": 0.031}}, "the methods' range, as % of their mean": 4, "each element's rough share of the states at the Fermi level within the atoms' spheres, in r²SCAN, %": {"Al": 26, "Cu": 74}, "the first cell": {"vectors, Å": [[-1.83, 6.103, 11.228], [3.912, 12.218, -5.614], [-14.049, 2.034, -5.645]], "atoms, Å": [["Al", -7.94, 16.29, 2.77], ["Al", -4.0, 16.29, 2.99], ["Al", -9.35, 10.13, -6.07], ["Al", -4.52, 16.28, -0.09], ["Al", -4.18, 12.15, -2.61], ["Al", -0.04, 12.17, -2.57], ["Al", -7.33, 12.22, -0.12], ["Al", -0.64, 12.21, -5.57], ["Al", -7.95, 12.23, 2.79], ["Al", -11.87, 12.18, 2.57], ["Al", -4.03, 12.23, 2.93], ["Al", -9.5, 6.08, -5.65], ["Al", -1.99, 14.26, 2.8], ["Al", -5.92, 14.25, 2.55], ["Al", -12.02, 16.27, -2.6], ["Al", -3.54, 8.16, -5.65], ["Al", 1.47, 14.24, 0.05], ["Al", -4.17, 8.17, -2.8], ["Al", -7.98, 8.09, -3.03], ["Al", 0.02, 8.16, -2.66], ["Al", -7.44, 8.14, 0.04], ["Al", -2.46, 14.25, 5.62], ["Al", -2.15, 8.14, -1.28], ["Al", -8.03, 8.13, 2.93], ["Al", -11.87, 8.1, 2.59], ["Al", -4.02, 8.13, 2.9], ["Al", -11.21, 8.14, 5.56], ["Al", -4.63, 8.14, 0.07], ["Al", 2.13, 10.11, -2.94], ["Al", -2.03, 10.25, -3.09], ["Al", -8.2, 12.13, -8.28], ["Al", -1.41, 10.26, 0.1], ["Al", -10.53, 18.32, 0.01], ["Al", -2.03, 10.18, 2.85], ["Al", -5.92, 10.18, 2.56], ["Al", -12.04, 12.26, -2.52], ["Al", -5.45, 10.26, 5.57], ["Al", 1.36, 10.24, -0.19], ["Al", -10.15, 12.21, -4.42], ["Al", -4.04, 4.06, -2.81], ["Al", -8.0, 4.04, -3.08], ["Al", -1.88, 10.22, 8.65], ["Al", -7.42, 4.15, -0.06], ["Al", -2.38, 10.27, 5.67], ["Al", -9.93, 14.26, -2.82], ["Al", 0.06, 12.22, 2.56], ["Al", -6.19, 14.2, -2.53], ["Al", 0.64, 12.21, 5.51], ["Al", -6.68, 14.26, -5.64], ["Al", -4.27, 14.29, -4.28], ["Al", -13.75, 14.32, 2.65], ["Al", -2.02, 6.05, -3.1], ["Al", -10.05, 14.35, 2.96], ["Al", -1.4, 6.02, 0.1], ["Al", -10.55, 14.25, 0.03], ["Al", -7.99, 16.31, -3.04], ["Al", -3.98, 4.07, 3.04], ["Al", -7.41, 16.3, -0.03], ["Al", -4.55, 4.07, 0.03], ["Al", -2.0, 6.1, 2.85], ["Al", -5.98, 6.01, 2.57], ["Al", -12.02, 8.08, -2.56], ["Al", -5.44, 6.03, 5.57], ["Al", -12.65, 8.05, -5.79], ["Al", -5.87, 6.12, 8.41], ["Al", -5.91, 18.34, 2.54], ["Al", -1.9, 6.08, 8.66], ["Al", -3.51, 12.16, -5.7], ["Al", -2.39, 6.02, 5.67], ["Al", -9.81, 10.17, -2.84], ["Al", 0.02, 8.14, 2.66], ["Al", -6.19, 10.26, -2.64], ["Al", -13.42, 10.18, -0.03], ["Al", -6.59, 10.2, -5.61], ["Al", -11.86, 10.16, -4.38], ["Al", -13.92, 10.15, 2.77], ["Al", -3.82, 8.15, 8.34], ["Al", -9.97, 10.18, 3.02], ["Al", -1.46, 2.02, 0.0], ["Al", -10.52, 10.18, 0.01], ["Al", -3.92, 8.15, 5.63], ["Al", 1.93, 14.25, -2.8], ["Al", -1.95, 14.25, -2.94], ["Al", -12.02, 4.08, -2.61], ["Al", -1.47, 14.25, -0.02], ["Al", -12.59, 4.06, -5.61], ["Al", -10.01, 6.11, -2.84], ["Al", 0.06, 4.08, 2.57], ["Al", -6.06, 6.06, -2.6], ["Al", -13.42, 6.12, -0.05], ["Al", -8.44, 12.2, 5.62], ["Al", -9.99, 18.32, -2.82], ["Al", 0.06, 16.28, 2.58], ["Al", -9.91, 5.99, 3.05], ["Al", 0.65, 16.28, 5.51], ["Al", -10.51, 6.11, 0.04], ["Al", -6.11, 14.25, -8.44], ["Al", -10.05, 14.29, -8.7], ["Al", -6.08, 2.03, -2.66], ["Al", -9.45, 14.35, -5.78], ["Cu", -10.07, 10.17, -8.64], ["Cu", -11.97, 16.28, -0.03], ["Cu", -9.79, 16.29, 1.27], ["Cu", -4.24, 10.17, -6.98], ["Cu", -11.84, 10.18, -6.92], ["Cu", -2.2, 16.28, 1.3], ["Cu", -8.0, 12.23, -2.97], ["Cu", -8.05, 12.23, -5.66], ["Cu", -5.88, 12.26, -4.3], ["Cu", -2.15, 12.2, -1.33], ["Cu", -9.78, 12.21, -1.29], ["Cu", 1.72, 12.2, -4.32], ["Cu", -4.53, 12.21, -0.02], ["Cu", -11.98, 12.21, 0.0], ["Cu", -9.8, 12.21, 1.3], ["Cu", -6.07, 12.26, 4.25], ["Cu", -11.86, 6.06, -6.98], ["Cu", -2.19, 12.24, 1.29], ["Cu", -5.98, 14.27, 0.0], ["Cu", -3.82, 14.26, 1.28], ["Cu", -0.08, 14.25, 4.23], ["Cu", -7.72, 14.26, 4.28], ["Cu", -10.24, 16.27, -4.35], ["Cu", -8.06, 8.12, -5.64], ["Cu", -5.94, 8.16, -4.33], ["Cu", -9.78, 8.13, -1.29], ["Cu", -0.12, 14.25, 6.8], ["Cu", -11.97, 8.15, 0.0], ["Cu", -9.8, 8.15, 1.33], ["Cu", -6.03, 8.14, 4.28], ["Cu", -13.67, 8.13, 4.3], ["Cu", -2.16, 8.13, 1.27], ["Cu", -2.08, 10.17, -5.64], ["Cu", 0.1, 10.18, -4.28], ["Cu", -10.23, 12.28, -6.95], ["Cu", -3.75, 10.11, -1.26], ["Cu", -8.17, 18.34, 1.26], ["Cu", -5.98, 10.17, -0.02], ["Cu", -3.82, 10.18, 1.3], ["Cu", -0.11, 10.16, 4.28], ["Cu", -7.69, 10.2, 4.3], ["Cu", -9.88, 10.19, 5.59], ["Cu", -7.73, 10.16, 6.93], ["Cu", -2.16, 4.08, -1.32], ["Cu", -9.76, 4.08, -1.31], ["Cu", -0.1, 10.18, 6.93], ["Cu", 0.02, 12.27, 0.0], ["Cu", -11.84, 14.18, -4.3], ["Cu", -8.2, 14.28, -1.24], ["Cu", -1.72, 12.24, 4.29], ["Cu", -3.91, 12.23, 5.57], ["Cu", -1.72, 12.25, 6.97], ["Cu", -10.25, 8.05, -6.94], ["Cu", -3.76, 6.13, -1.3], ["Cu", -8.18, 14.24, 1.29], ["Cu", -7.95, 4.09, 2.8], ["Cu", -11.96, 4.12, -0.03], ["Cu", -9.81, 4.03, 1.31], ["Cu", -2.16, 16.25, -1.34], ["Cu", -9.78, 16.29, -1.31], ["Cu", -2.21, 4.04, 1.31], ["Cu", -5.98, 6.12, -0.02], ["Cu", -3.84, 6.1, 1.33], ["Cu", -0.09, 6.12, 4.28], ["Cu", -7.67, 6.11, 4.33], ["Cu", -10.26, 8.2, -4.37], ["Cu", -5.96, 18.3, -0.01], ["Cu", -7.73, 6.11, 6.92], ["Cu", -0.09, 18.32, 4.29], ["Cu", -5.87, 12.22, -6.94], ["Cu", -14.16, 8.14, 1.28], ["Cu", 0.01, 8.13, -0.01], ["Cu", -8.15, 10.14, -1.22], ["Cu", -1.78, 8.14, 4.36], ["Cu", -4.29, 10.2, -4.31], ["Cu", -1.79, 8.14, 6.97], ["Cu", -12.05, 10.15, 4.27], ["Cu", -3.84, 2.03, -1.25], ["Cu", -8.17, 10.19, 1.32], ["Cu", -2.12, 14.25, -5.57], ["Cu", -3.84, 2.02, 1.34], ["Cu", -10.21, 16.34, -7.01], ["Cu", -3.82, 14.24, -1.34], ["Cu", -10.25, 4.06, -4.36], ["Cu", 0.0, 4.01, 0.0], ["Cu", -11.89, 6.13, -4.32], ["Cu", -8.14, 6.13, -1.35], ["Cu", -1.71, 4.05, 4.32], ["Cu", -4.28, 6.15, -4.32], ["Cu", 0.01, 16.27, 0.01], ["Cu", -1.74, 4.03, 6.98], ["Cu", -8.13, 18.33, -1.35], ["Cu", -1.72, 16.29, 4.32], ["Cu", -8.2, 6.12, 1.3], ["Cu", -8.42, 8.14, 5.57], ["Cu", -15.88, 8.13, 5.58], ["Cu", -11.88, 2.03, -4.32], ["Cu", -4.23, 14.26, -6.95], ["Cu", 2.22, 12.24, -1.32], ["Cu", -6.06, 8.14, 6.88]]}, "notes_on_the_results": {"doubts": ["In r²SCAN, PBEsol and LDA the cells differ so much that the value is over 15% unsure."]}, "run_times": ["relaxations with the learned potential PET-MAD, and not DFT, 4 runs (200 atoms): 27 to 31 s each on 4 vCPUs (Intel Xeon).", "PBEsol relaxation, in VASP, 4 runs (200 atoms): 1,139 to 2,571 s each on 32 vCPUs (AMD EPYC, Intel Xeon).", "r²SCAN single point with optical matrix elements, in VASP, 6 runs (200 atoms): 2,021 to 4,193 s each on 32 vCPUs (AMD EPYC, Intel Xeon).", "PBEsol single point with optical matrix elements, in VASP, 6 runs (200 atoms): 1,475 to 2,186 s each on 32 vCPUs (AMD EPYC, Intel Xeon).", "LDA single point with optical matrix elements, in VASP, 6 runs (200 atoms): 1,729 to 2,530 s each on 32 vCPUs (AMD EPYC)."]}